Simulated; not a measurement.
{"formula": "Sr2TcH6", "space_group": "Fm-3m", "property": "Bader charges", "method": {"name": "r²SCAN, with Bader's analysis of the density", "program": "our DFT code", "known_error": "In our tests on over 100 crystals, our DFT code's and VASP's mean charges of an element differed by 0.01 e in the median, and by about 0.3 e at most, in perchlorates, where our DFT code's match a calculation with all the electrons."}, "notes": ["A Bader charge is not an oxidation state: in a salt it's usually smaller, and in an alloy it also counts how the atoms share the space.", "Our own script averages the atoms' charges, and gives any maximum of the density on a bond between two like atoms of a non-metal or metalloid to those atoms.", "The remaining notes are on the crystal's structure and ground state.", "r²SCAN can choose the wrong magnetic order, or give one to a crystal that really has none."], "caution": "The crystal's structure or ground state is in some doubt; see the notes after the results.", "values": {"mean_charges_e": {"Sr": 1.5, "Tc": 0.39, "H": -0.57}, "mean_basin_volumes_Å3": {"Sr": 18.6, "Tc": 17.4, "H": 9.9}}, "structure": {"cell": {"a": 7.695}, "sites": [["Sr", "8c", 0.25, 0.25, 0.25], ["Tc", "4a", 0, 0, 0], ["H", "24e", 0.2309, 0, 0]], "relaxed_in": "r²SCAN", "starting_structure": "a calculated one, made by putting other elements into a structure from the Materials Project or the Crystallography Open Database and relaxing it with the learned potential PET-OMat"}, "ground_state": {"method": "r²SCAN", "program": "our DFT code", "energy_above_hull_meV_per_atom": 0, "magnetic_order": "ferromagnetic"}, "notes_on_the_results": {"notes": ["The remaining notes are on the crystal's structure and ground state.", "In its magnetic order, a distortion strains the crystal by up to 1.2% and shifts atoms by up to 0.03 Å, which is averaged out in the structure that is given.", "Without a U, the gap in r²SCAN of a compound with moments on an open d shell can be several times too narrow.", "The search for the ground state has two passes, and its times and messages cover both. That descent is used where it ends clearly lower. The competing phases had no such descent, so a magnetic one may have a lower state too, which would raise the crystal against it.", "The filling of the orbitals can lower the symmetry, and so split sites and k-points that would be equivalent. The space group, polarity and names of k-points here are those of the structure with any slight distortion averaged out. To within 0.01 Å, the relaxed atoms themselves have the space group R-3m."]}, "run_times": {"this_property": ["Our DFT code, r²SCAN single point with Bader charges (9 atoms, 8×8×8 k-mesh, spin-polarised): 30 s on 4 vCPUs (Intel Xeon)."]}}